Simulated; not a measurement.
{"formula": "Ba3MgSn3", "space_group": "C2/m", "property": "plasma frequency and Fermi velocity", "method": {"name": "r²SCAN", "program": "The DFT code and BoltzTraP2 26.3.1", "known_error": "In our tests on 28 metals, its plasma frequencies missed the measured ones by 13% in the median and were mostly too high, most of all in the magnets Fe and FeSn, at 1.7 and 2.6 times the measured."}, "notes": ["BoltzTraP2 interpolated the bands from 2378 irreducible k-points. The sums over the Fermi surface are at 300 K, without spin–orbit coupling. The plasma frequency is Drude's, unscreened. All electrons are taken to have one mean free path λ, which isn't calculated. Correlations that make electrons heavier are left out."], "caution": "Some of these results are doubtful; see the notes after them.", "values": {"plasma_frequency_eV": 0.79, "rms_fermi_velocity_1e5_m_per_s": 2.56, "resistivity_times_mean_free_path_1e-16_ohm_m2": 213, "lowest_plasma_frequency_eV": 0.54, "highest_plasma_frequency_eV": 1.0, "resistivity_times_mean_free_path_along_best_axis_1e-16_ohm_m2": 142, "resistivity_times_mean_free_path_along_worst_axis_1e-16_ohm_m2": 404}, "structure": {"cell": {"a": 12.547, "b": 5.281, "c": 16.691, "beta": 111.45}, "sites": [["Ba", "4i", 0.0284, 0, 0.3798], ["Ba", "4i", 0.095, 0, 0.9217], ["Ba", "4i", 0.2451, 0, 0.2251], ["Mg", "4i", 0.2598, 0, 0.5937], ["Sn", "4i", 0.371, 0, 0.4594], ["Sn", "4i", 0.3896, 0, 0.9238], ["Sn", "4i", 0.4513, 0, 0.7662]], "relaxed_in": "r²SCAN", "starting_structure": "a calculated one from the Alexandria database"}, "ground_state": {"method": "r²SCAN", "program": "dft", "energy_above_hull_meV_per_atom": 33, "magnetic_order": "none"}, "notes_on_the_results": {"notes": ["The plasma frequency is 1.00 eV along b, 0.77 at 5° from a and 0.54 at 5° from the normal to the ab plane, with a root mean square of 0.79. On their own k-mesh, these sums have 0.14 states per eV and atom at the Fermi level.", "The resistivity times λ is 142 × 10⁻¹⁶ Ω m² along b, 219 at 5° from a and 404 at 5° from the normal to the ab plane, with a harmonic mean of 213.", "In this method it has few carriers, whose number rests on a slight overlap of the bands, so these figures are only rough."]}, "run_times": {"this_property": ["r²SCAN single point with band energies, 10 runs (14 atoms, 120 k-points): from 15 s (bands at 43 k-points) to 1.8 min (bands at 1,189 k-points) on 16 vCPUs (AMD EPYC), summing to 9.4 min.", "BoltzTraP2, band interpolation and Boltzmann transport, 5 runs (14 atoms, 6 bands): from 2 s (43 irreducible k-points) to 27 s (2,378 irreducible k-points) on 4 vCPUs (Intel Xeon), summing to 37 s.", "Together these used 2.6 vCPU-hours."]}}